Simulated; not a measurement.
{"formula": "Sr3CaCu2O6", "space_group": "Cm", "property": "lattice thermal conductivity", "of": {"temperature_K": 600}, "method": {"name": "the phonons' Boltzmann equation with three-phonon, four-phonon and isotope scattering but none by spins, and wave-like tunnelling between branches, on forces from r²SCAN", "program": "The DFT code, phono3py 4.13 and FourPhonon 1.3, with our own scripts for the force constants", "known_error": "In our test of r²SCAN near 300 K on 7 crystals with such strongly damped phonons, it was typically a factor of 1.4 from the measured value, and mostly too low. None of those was a metal or a magnet, or held hydrogen."}, "notes": ["Sr and Ca are ordered here on sites with like surroundings, over which a real sample may mix them at random. The conductivity is the ordered model's. Scattering by disorder is left out, so the disordered alloy's may be several times lower, above all where it mixes unlike masses.", "The conductivity is a mean over directions, for the perfect lattice as it is at 0 K, whether or not that survives to this temperature.", "The force constants were fitted to the forces in 70 randomly displaced supercells, with Born charges found by perturbation theory with PBEsol+U, on the crystal as relaxed in that, with a U of 7 eV on Cu.", "The strongest bonds set the cubic forces' share, which says little of a loosely held atom.", "The carriers' medians are weighted by the heat that each mode carries, and that of the free path needn't be the product of the other two. These medians follow whichever modes still carry the heat, so more scattering can raise them.", "Branches are counted from the lowest at each wavevector.", "The phonons' mesh has 910 wavevectors, and a listed mode's share of the heat is that of all its equivalent wavevectors together. The modes nearest Γ also stand for the longer waves that the mesh misses, so their shares, and those of the lowest frequencies, depend on the mesh.", "Tunnelling between branches is in the conductivity, and is left out of the shares of the heat and of the medians.", "An element's sites are numbered in the order in which the structure lists them.", "The heat capacity and the diffusivity too are the vibrations' alone.", "Wavevectors q are in the reciprocal axes of the conventional cell.", "The remaining notes are on the crystal's structure and ground state.", "r²SCAN can choose the wrong magnetic order, or give one to a crystal that really has none."], "caution": "Some of these results are doubtful; see the notes after them.", "structure": {"cell": {"a": 12.984, "b": 3.881, "c": 6.897, "beta": 105.38}, "sites": [["Sr", "2a", 0, 0, 0], ["Sr", "2a", 0.002, 0, 0.4969], ["Sr", "2a", 0.2964, 0, 0.6463], ["Ca", "2a", 0.2959, 0, 0.1459], ["Cu", "2a", 0.649, 0, 0.3141], ["Cu", "2a", 0.6499, 0, 0.8316], ["O", "2a", 0.1521, 0, 0.3156], ["O", "2a", 0.1526, 0, 0.8334], ["O", "2a", 0.4906, 0, 0.2435], ["O", "2a", 0.4941, 0, 0.7446], ["O", "2a", 0.8041, 0, 0.3887], ["O", "2a", 0.804, 0, 0.9119]], "relaxed_in": "r²SCAN", "starting_structure": "a calculated one from the Materials Project"}, "values": {"conductivity_W_per_m_K": 2.9, "conductivity_by_axis_W_per_m_K": {"a": 3.0, "b": 3.5, "c": 2.4}, "isotopically_pure_conductivity_W_per_m_K": 2.9, "conductivity_in_100_nm_grains_W_per_m_K": 2.4, "conductivity_by_axis_within_one_100_nm_grain_W_per_m_K": {"a": 2.3, "b": 2.9, "c": 2.0}, "frequency_below_which_heat_is_carried_in_100_nm_grains_cm-1": {"50%": 83, "90%": 249}, "percent_of_heat_by_the_lowest_three_branches_in_100_nm_grains": 69, "lattice_thermal_diffusivity_mm2_per_s": 1.0, "isochoric_heat_capacity_MJ_per_m3_K": 2.84, "heat_carriers": {"median_free_path_nm": 12, "median_speed_km_per_s": 3.3, "median_lifetime_ps": 3.5, "percent_of_heat_capacity_that_carries_half_the_heat": 0.82}, "frequency_below_which_heat_is_carried_cm-1": {"50%": 72, "90%": 203}, "percent_of_heat_by_frequency_cm-1": {"0 to 50": 31, "50 to 100": 39, "100 to 150": 16, "150 to 200": 4, "200 to 250": 2, "250 to 300": 2, "300 to 350": 1, "over 350": 5}, "percent_of_heat_by_branch": {"1": 17, "2": 36, "3": 22, "4": 3, "5": 3, "6": 2, "7 to 36": 17}, "modes_that_carry_the_most_heat": [{"branch": 2, "at": "q = (1/5, 0, 0)", "equivalent_wavevectors": 2, "frequency_cm-1": 22, "speed_km_per_s": 4.0, "lifetime_ps": 100, "percent_of_heat": 5.4}, {"branch": 2, "at": "q = (0, 1/13, 0)", "equivalent_wavevectors": 2, "frequency_cm-1": 26, "speed_km_per_s": 4.0, "lifetime_ps": 54, "percent_of_heat": 3.9}, {"branch": 3, "at": "q = (1/5, 1/13, 0)", "equivalent_wavevectors": 4, "frequency_cm-1": 57, "speed_km_per_s": 6.6, "lifetime_ps": 10.0, "percent_of_heat": 3.1}, {"branch": 3, "at": "q = (0, 0, 1/7)", "equivalent_wavevectors": 2, "frequency_cm-1": 40, "speed_km_per_s": 5.5, "lifetime_ps": 13, "percent_of_heat": 1.8}, {"branch": 3, "at": "q = (1/5, 0, 0)", "equivalent_wavevectors": 2, "frequency_cm-1": 35, "speed_km_per_s": 6.6, "lifetime_ps": 10, "percent_of_heat": 1.4}, {"branch": 2, "at": "q = (0, 1/13, 1/7)", "equivalent_wavevectors": 4, "frequency_cm-1": 36, "speed_km_per_s": 3.6, "lifetime_ps": 15, "percent_of_heat": 1.4}, {"branch": 3, "at": "q = (1/5, 0, −1/7)", "equivalent_wavevectors": 2, "frequency_cm-1": 42, "speed_km_per_s": 5.4, "lifetime_ps": 11, "percent_of_heat": 1.4}, {"branch": 2, "at": "q = (2/5, 0, 0)", "equivalent_wavevectors": 2, "frequency_cm-1": 43, "speed_km_per_s": 3.8, "lifetime_ps": 29, "percent_of_heat": 1.2}], "heat_capacity_weighted_anharmonic_linewidth_percent_of_frequency": 5.8, "cubic_forces_at_classical_thermal_displacements_percent_of_harmonic": 24, "four_phonon_percent_of_heat_carrying_phonons_scattering": 10, "tunnelling_percent_of_conductivity": 19}, "ground_state": {"method": "r²SCAN", "program": "dft", "energy_above_hull_meV_per_atom": 11, "magnetic_order": "antiferromagnetic"}, "notes_on_the_results": {"notes": ["The forces are those of the antiferromagnetic state that was calculated, at 0 K. Its spins then have less symmetry than the crystal, so the fit averages the force constants over their domains, and misses the harmonic forces by 0.9%. Heat that the spins carry is left out, and so is their scattering of phonons. That scattering would lower the lattice's part, above all where the spins are disordered. In our test at 300 K, MnF₂, MnO and MnTe, and NiO and Fe₂O₃ with a U, came out at 0.7 to 1.4 times their measured conductivities, but Cr₂O₃ at 3.4 times.", "The conductivity would be 10% higher without four-phonon scattering, and 1% lower in the relaxation-time approximation.", "Our own correction for the longest sound waves, which phono3py's mesh samples poorly, gives 10% of the conductivity.", "The grains' walls are taken to scatter every phonon. The conductivity in grains includes 0.55 W/(m K) of tunnelling, which was calculated again with the walls' scattering added to the modes' widths. The values by axis within one grain include tunnelling.", "Tunnelling isn't calculated again for the mean values without four-phonon scattering and with one isotope of each element, but is held at 0.54 W/(m K).", "By the fitted force constants, the lowest optical mode at Γ is 115 cm⁻¹, moving the atoms mostly along b, with 85% of its kinetic energy on Sr (65% on Sr3 and 20% on Sr2) and 12% on Ca; and the lowest mode of the waves that double the cell, at the zone-boundary point q = (1, 0, 0), is 68 cm⁻¹, moving the atoms mostly along c, with 51% of its kinetic energy on Sr (20% on Sr1 and 19% on Sr2), 30% on Cu (16% on Cu2 and 14% on Cu1) and 17% on O. A mode can be low because its atoms are heavy, so these shares needn't show which atom is held most loosely.", "At 600 K its phonons are strongly damped. Heat then also shifts their frequencies, which is left out, and can change the value by a third or more.", "A separate calculation of its harmonic spectrum, by frozen waves, found no imaginary mode at its own wavevectors.", "The remaining notes are on the crystal's structure and ground state.", "Without a U, the gap in r²SCAN of a compound with moments on an open d shell can be several times too narrow."]}, "run_times": {"this_property": ["Drawing of randomly displaced supercells: 3 s on 4 vCPUs (AMD EPYC).", "r²SCAN single point, 74 runs (spin-polarised): from 22 s (72 atoms, 6 k-points) to 2.1 min (120 atoms, 12 k-points) on 16 vCPUs, summing to 67 min.", "PBEsol+U single point, 3 runs (24 atoms, spin-polarised): from 14 s (36 k-points) to 50 s (120 k-points) on 16 vCPUs (AMD EPYC), summing to 80 s.", "PBEsol+U single point, 2 runs (24 atoms, 18 k-points, spin-polarised, light settings): 12 to 17 s each on 4 vCPUs (AMD EPYC).", "PBEsol+U search for the lowest filling of the orbitals, 2 runs (24 atoms, 12 k-points, spin-polarised, light settings): 17 to 23 s each on 4 vCPUs (AMD EPYC).", "PBEsol+U relaxation (24 atoms, 36 k-points, spin-polarised, 5 steps): 28 s on 16 vCPUs (AMD EPYC).", "PBEsol+U single point with band energies, 3 runs (24 atoms, 120 k-points, spin-polarised): from 43 s (bands at 30 k-points) to 90 s (bands at 141 k-points) on 16 vCPUs (AMD EPYC), summing to 3.4 min.", "PBEsol+U DFPT permittivity and Born charges with their ground state (24 atoms, 80 k-points, further k-points of its own for the field's response, spin-polarised): 3.0 min on 16 vCPUs (AMD EPYC).", "phono3py and FourPhonon, phonon Boltzmann transport with three-phonon scattering and randomly sampled four-phonon processes, after a fit of force constants to given forces (12 atoms, 910 three-phonon q-points): 7.3 min on 16 vCPUs (AMD EPYC).", "Together these used 22 vCPU-hours."]}}